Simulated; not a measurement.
{"formula": "Sr2Ag4In3Ga", "space_group": "P-4m2", "property": "plasma frequency and Fermi velocity", "method": {"name": "r²SCAN", "program": "The DFT code and BoltzTraP2 26.3.1", "known_error": "In our tests on 28 metals, its plasma frequencies missed the measured ones by 13% in the median and were mostly too high, most of all in the magnets Fe and FeSn, at 1.7 and 2.6 times the measured."}, "notes": ["BoltzTraP2 interpolated the bands from 3696 irreducible k-points. The sums over the Fermi surface are at 300 K, without spin–orbit coupling. The plasma frequency is Drude's, unscreened. All electrons are taken to have one mean free path λ, which isn't calculated. Correlations that make electrons heavier are left out."], "structure": {"cell": {"a": 4.583, "c": 11.699}, "sites": [["Sr", "2g", 0, 0.5, 0.2558], ["Ag", "1a", 0, 0, 0], ["Ag", "1b", 0.5, 0.5, 0], ["Ag", "2g", 0, 0.5, 0.6309], ["In", "1c", 0.5, 0.5, 0.5], ["In", "2g", 0, 0.5, 0.8656], ["Ga", "1d", 0, 0, 0.5]], "relaxed_in": "r²SCAN", "starting_structure": "a calculated one from the Alexandria database"}, "values": {"plasma_frequency_eV": 5.51, "rms_fermi_velocity_1e5_m_per_s": 7.44, "resistivity_times_mean_free_path_1e-16_ohm_m2": 12.6, "lowest_plasma_frequency_eV": 4.21, "highest_plasma_frequency_eV": 6.05, "resistivity_times_mean_free_path_along_best_axis_1e-16_ohm_m2": 10.3, "resistivity_times_mean_free_path_along_worst_axis_1e-16_ohm_m2": 22.3}, "ground_state": {"method": "r²SCAN", "program": "dft", "energy_above_hull_meV_per_atom": 63, "magnetic_order": "none"}, "notes_on_the_results": {"notes": ["The plasma frequency is 6.05 eV in the ab plane and 4.21 along c, with a root mean square of 5.51. On their own k-mesh, these sums have 0.52 states per eV and atom at the Fermi level.", "The resistivity times λ is 10.3 × 10⁻¹⁶ Ω m² in the ab plane and 22.3 along c, with a harmonic mean of 12.6."]}, "run_times": {"this_property": ["r²SCAN single point with band energies (10 atoms, 196 k-points, bands at 40 k-points): 37 s on 4 vCPUs (AMD EPYC).", "r²SCAN single point with band energies, 13 runs (10 atoms, 196 k-points): from 16 s (bands at 92 k-points) to 59 s (bands at 1,232 k-points) on 16 vCPUs, summing to 8.7 min.", "BoltzTraP2, band interpolation and Boltzmann transport, 5 runs (10 atoms, 8 bands): from 7 s (40 irreducible k-points) to 19 s (1,350 irreducible k-points) on 4 vCPUs (Intel Xeon), summing to 54 s.", "BoltzTraP2, band interpolation and Boltzmann transport (10 atoms, 8 bands, 3,696 irreducible k-points): 61 s on 32 vCPUs (AMD EPYC).", "Together these used 3.0 vCPU-hours."]}}